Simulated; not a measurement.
{"formula": "TmNiBi", "space_group": "F-43m", "property": "phonon spectrum", "method": {"name": "harmonic phonons by finite displacements in r²SCAN", "program": "Our DFT code for the forces and phonopy 4.13 for the interpolation, with our own scripts for the force constants and sums", "known_error": "In our tests of r²SCAN on insulators without moments, the highest optical frequency at Γ, without any longitudinal shift, was typically 1.3% from the measured one (91 crystals) and the entropy at 298 K 1.2% (62), with nine in ten within about 6 and 4%, but one soft polar mode was 30% too low."}, "notes": ["The force constants are from frozen waves at 6 distinct wavevectors, on a superlattice that is at least 12 Å across.", "The sums over the modes are given whether or not the crystal survives to each temperature, and leave out anharmonicity and thermal expansion.", "The sums also lack the part of the 4f electrons that are held in the core.", "An instability between the calculated wavevectors could be missed, as could a weak one to a uniform strain.", "The Debye temperature is that of a Debye spectrum with the same mean frequency, and can lie far from the usual one, which rests on the sound waves.", "The dispersion's lines are in the reciprocal axes of the conventional cell, and run from Γ up to the wave that doubles the primitive cell. A point with * is interpolated, which is least sure for the lowest branches, and can make a real mode imaginary. Without the LO–TO splitting, its longitudinal modes may be too low at ζ = 0, and any interpolated point is less sure.", "The vibrations are calculated without spin–orbit coupling, which can shift them with such heavy atoms.", "Our tests of these vibrations against measurement had no crystal with a partly filled 4f shell in the core.", "The remaining notes are on the crystal's structure and ground state.", "Tm is calculated as trivalent, with its 4f electrons held in the core, so their moment and levels are left out. Its PAW file is pslibrary's, regenerated with an added f projector that was set by agreement with VASP.", "Tm's empty 4f level may really lie below the conduction band, and narrow the gap.", "Without spin–orbit coupling, the gap in r²SCAN of a compound of Pb, Bi or Po can be far wider than the real one, as it is in PbTe and Bi₂Te₃.", "The ground state's values with spin–orbit coupling are our DFT code's without it, plus the changes that VASP finds in r²SCAN, since our DFT code can't add it with our PAW files that hold 4f electrons in the core."], "caution": "Some of these results are doubtful; see the notes after them.", "structure": {"cell": {"a": 6.37}, "sites": [["Tm", "4a", 0, 0, 0], ["Ni", "4c", 0.25, 0.25, 0.25], ["Bi", "4b", 0.5, 0.5, 0.5]], "relaxed_in": "r²SCAN", "starting_structure": "a calculated one from the Materials Project"}, "values": {"has_imaginary_modes": false, "highest_frequency_cm-1": 185, "optical_frequencies_at_gamma_cm-1": [134, 134, 134, 172, 172, 172], "frequencies_at_zone_boundary_cm-1": {"X": [68, 73, 73, 124, 124, 150, 165, 165, 175], "L": [85, 85, 107, 107, 111, 134, 169, 169, 174]}, "dispersion_cm-1": {"(ζ, 0, 0)": {"ζ = 0": [0, 0, 0, 134, 134, 134, 172, 172, 172], "ζ = 1/4*": [27, 27, 53, 127, 133, 133, 171, 171, 177], "ζ = 1/2": [49, 49, 99, 107, 131, 131, 169, 169, 185], "ζ = 3/4*": [66, 66, 82, 127, 127, 133, 167, 167, 182], "ζ = 1": [68, 73, 73, 124, 124, 150, 165, 165, 175]}, "(ζ, ζ, 0)": {"ζ = 0": [0, 0, 0, 134, 134, 134, 172, 172, 172], "ζ = 1/4*": [37, 46, 68, 126, 126, 134, 171, 172, 178], "ζ = 1/2": [64, 86, 105, 106, 120, 135, 166, 168, 180], "ζ = 3/4*": [69, 84, 86, 115, 130, 146, 162, 165, 176], "ζ = 1": [68, 73, 73, 124, 124, 150, 165, 165, 175]}, "(ζ, ζ, ζ)": {"ζ = 0": [0, 0, 0, 134, 134, 134, 172, 172, 172], "ζ = 1/8*": [27, 27, 42, 132, 132, 132, 172, 172, 175], "ζ = 1/4*": [52, 52, 80, 126, 126, 129, 172, 172, 178], "ζ = 3/8*": [73, 73, 105, 115, 115, 128, 170, 170, 177], "ζ = 1/2": [85, 85, 107, 107, 111, 134, 169, 169, 174]}}, "density_of_states": {"bin_width_cm-1": 10, "percent_of_modes": [0, 0, 0, 1, 1, 2, 6, 9, 7, 5, 5, 7, 12, 9, 3, 0, 19, 11, 3]}, "mean_frequency_cm-1": 124, "mean_frequency_by_element_cm-1": {"Tm": 110, "Ni": 160, "Bi": 103}, "debye_temperature_of_the_mean_frequency_K": 238, "widest_gap_cm-1": 9, "branch_groups": [{"branches": 6, "range_cm-1": [0, 150], "kinetic_energy_percent": {"Bi": 46, "Tm": 46}}, {"branches": 3, "range_cm-1": [159, 185], "kinetic_energy_percent": {"Ni": 84}}], "zero_point_energy_meV_per_atom": 23.1, "vibrational_free_energy_meV_per_atom": {"50 K": 22, "100 K": 17, "200 K": -7, "298 K": -43, "600 K": -197, "1000 K": -461}, "vibrational_entropy_J_per_K_mol_atoms": {"50 K": 5.0, "100 K": 15.3, "200 K": 30.2, "298 K": 39.7, "600 K": 56.8, "1000 K": 69.5}, "isochoric_heat_capacity_J_per_K_mol_atoms": {"50 K": 10.2, "100 K": 19.0, "200 K": 23.2, "298 K": 24.1, "600 K": 24.7, "1000 K": 24.9}, "isochoric_specific_heat_at_298_K_J_per_g_K": 0.166, "mean_on_site_force_constant_N_per_m": {"Tm": 130, "Ni": 92, "Bi": 144}, "rms_displacement_along_one_axis_at_298_K_Å": {"Tm": 0.074, "Ni": 0.082, "Bi": 0.071}, "rms_displacement_along_one_axis_at_0_K_Å": {"Tm": 0.032, "Ni": 0.044, "Bi": 0.03}}, "ground_state": {"method": "r²SCAN", "program": "our DFT code", "energy_above_hull_meV_per_atom": 0, "magnetic_order_without_4f_moments": "none"}, "notes_on_the_results": {"notes": ["With so small a gap the electrons are smeared by 0.15 eV, as a metal's are, which can put some of them across it.", "The band gap in r²SCAN is too small for Born charges, so the LO–TO splitting is left out near Γ, and the top of each band of modes may be too low. So may the highest frequency, and any gap between the bands may be too wide or not be real.", "The zone's boundary is listed only where a wave doubles the cell. The softest mode there has 50% of its kinetic energy on Bi and 50% on Tm, and moves the atoms mostly along the wavevector. Tm moves furthest.", "The remaining notes are on the crystal's structure and ground state.", "The ground state's band edges weren't searched for again with spin–orbit coupling, so its gap with that may be too wide."]}, "run_times": {"this_property": ["Our DFT code, r²SCAN single point (3 atoms, 3,456 k-points): 16 s on 4 vCPUs (AMD EPYC).", "Our DFT code, r²SCAN single point, 14 runs: from 16 s (3 atoms, 3,456 k-points) to 2.7 min (12 atoms, 864 k-points) on 16 vCPUs (AMD EPYC), summing to 22 min.", "phonopy, phonon spectrum and thermal properties from given force constants (3 atoms): 1 s on 4 vCPUs (Intel Xeon).", "phonopy, phonon density of states from given force constants (3 atoms): 1 s on 4 vCPUs (Intel Xeon).", "phonopy, phonon dispersion from given force constants (3 atoms): 1 s on 4 vCPUs (Intel Xeon).", "Together these used 5.8 vCPU-hours."]}}